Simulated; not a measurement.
{"formula": "Zn2SnSiAs4", "space_group": "I-4", "property": "point defect", "of": {"defect": "Zn on Sn's site"}, "method": {"name": "r²SCAN supercell at one k-point, searched from several starting structures in PBEsol, corrected for its size, and set against HSE06's band edges", "program": "VASP 6.6.1, with our DFT code for the band edges and the permittivity, and pydefect 0.10.1 for the correction", "known_error": "This sort of defect wasn't checked systematically, but donors' levels deeper than 0.1 eV were 0.4 eV from measured ones on average, and anion vacancies' 0.6 eV; formation energies were 0.5 eV off for Schottky and Frenkel pairs, nearly all in halides, and a like calculation of neutral oxygen vacancies was 0.8 eV off."}, "notes": ["Charges from 0 to −2 were calculated, in a supercell of 48 atoms whose images lie 10.7 Å apart. There, at one mean-value k-point, away from Γ, VASP relaxed eight defect structures with PBEsol, and then, with r²SCAN, the best at each charge that the defect held. A relaxation stops, often at its first step in the second functional, once it is predicted to gain under 4 meV more in the first or 8 meV in the second, and that gain is counted. One that runs out of steps may have up to 50 meV left. The size correction (after Kumagai and Oba) uses a static permittivity of 14.0 to 14.2 by axis.", "Only the nearest neighbours are listed, so longer bonds may be left out."], "structure": {"cell": {"a": 5.733, "c": 11.356}, "sites": [["Zn", "2a", 0, 0, 0], ["Zn", "2c", 0, 0.5, 0.25], ["Sn", "2b", 0, 0, 0.5], ["Si", "2d", 0, 0.5, 0.75], ["As", "8g", 0.2297, 0.2454, 0.8672]], "relaxed_in": "r²SCAN", "starting_structure": "a calculated one from the Open Quantum Materials Database"}, "values": {"host_band_gap_eV": 1.36, "stable_charges": [0, -1, -2], "further_charges_may_be_stable": true, "transition_levels": [{"charges": "0/-1", "above_valence_band_eV": 0.02, "below_conduction_band_eV": 1.34, "kind": "shallow acceptor"}, {"charges": "-1/-2", "above_valence_band_eV": 0.1, "below_conduction_band_eV": 1.27, "kind": "shallow acceptor"}], "formation_energy_with_fermi_level_at_valence_band_top_eV": {"0": 1.43, "-1": 1.46, "-2": 1.55}, "formation_energy_with_fermi_level_in_mid_gap_eV": 0.19, "growth_for_these_energies": {"favours_the_defect": "most", "chemical_potentials_from_elements_at_0_K_eV": {"Zn": -0.22, "Sn": -0.37}, "in_equilibrium_with": ["the phases into which the crystal would decompose, in its place", "solid ZnSnAs₂ from the Materials Project", "solid Zn₃As₂ from the Materials Project", "solid ZnAs₂ from the Materials Project"]}, "opposite_growth": {"chemical_potentials_from_elements_at_0_K_eV": {"Zn": -0.69, "Sn": 0.0}, "in_equilibrium_with": ["the phases into which the crystal would decompose, in its place", "solid ZnSiAs₂ from the Materials Project", "solid ZnSnAs₂ from the Materials Project", "solid SiAs (structure by analogy)"], "adds_to_formation_energy_eV": 0.85}}, "ground_state": {"method": "r²SCAN", "program": "our DFT code", "energy_above_hull_meV_per_atom": 7, "magnetic_order": "none"}, "notes_on_the_results": {"notes": ["Aligned by the mean electrostatic potential, HSE06's valence-band top lies 0.20 eV below r²SCAN's, and its conduction-band bottom 0.19 eV above r²SCAN's, whose gap is 0.97 eV with the supercell's settings. These values leave out spin–orbit coupling, which narrows the ground state's gap by 0.10 eV. Unless it is said below, a deep level stays put while those edges move, so its depth changes by that edge's shift.", "The level (0/−1) is shallow: no deeper state of its hole was found by a search that began in PBEsol, and a hydrogen-like model with a calculated band mass of 0.36 free-electron masses binds it by roughly 0.024 eV. The level (−1/−2) is shallow: no deeper state of its hole was found by a search that began in PBEsol, and a hydrogen-like model with a calculated band mass of 0.36 free-electron masses binds it by roughly 0.097 eV.", "At a charge of −2, it has 4 As at 2.45 Å, where Sn had 4 As at 2.61 Å.", "These energies put the crystal 7 meV per atom above its competing phases of other formulas, which is within the functional's error, so it is taken as level with them, which narrows the chemical potentials' range or fixes them.", "No run was made at a positive charge, since the search stops where PBEsol shows no level of the defect's own for more holes, so such a state isn't ruled out.", "With the Fermi level less than 0.59 eV below the conduction-band bottom its energy is below zero, so it would form until it had pushed the Fermi level back.", "The remaining notes are on the crystal's structure and ground state.", "At its size, the gap in r²SCAN is typically 20 to 40% too narrow, by our tests, and can be under half the real one."]}, "run_times": {"this_property": ["Our DFT code, r²SCAN single point (8 atoms, 4×4×4 k-mesh): 9 s on 4 vCPUs (AMD EPYC).", "Our DFT code, HSE06 single point with band energies (8 atoms, 75 k-points, bands at 3 k-points): 60 s on 16 vCPUs (AMD EPYC).", "Our DFT code, r²SCAN single point with band energies (8 atoms, 5×5×5 k-mesh, bands at 4 k-points): 12 s on 4 vCPUs (AMD EPYC).", "Our DFT code, r²SCAN DFPT Γ-point phonons, permittivity and Born charges with their ground state (8 atoms, 128 k-points, further k-points of its own for the field's response): 63 s on 16 vCPUs (AMD EPYC).", "pydefect, finite-size charge corrections, 6 runs: 2 s each on 4 vCPUs (AMD EPYC), summing to 12 s.", "Its runs, timed or not, include those on the perfect crystal, and any on an element, but not those behind its hull of competing phases."]}}